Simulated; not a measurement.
{"formula": "Ag2Au6Zn", "space_group": "P4_2/mnm", "property": "plasma frequency and Fermi velocity", "method": {"name": "r²SCAN", "program": "The DFT code and BoltzTraP2 26.3.1", "known_error": "In our tests on 28 metals, its plasma frequencies missed the measured ones by 13% in the median and were mostly too high, most of all in the magnets Fe and FeSn, at 1.7 and 2.6 times the measured."}, "notes": ["BoltzTraP2 interpolated the bands from 8228 irreducible k-points. The sums over the Fermi surface are at 300 K, without spin–orbit coupling. The plasma frequency is Drude's, unscreened. All electrons are taken to have one mean free path λ, which isn't calculated. Correlations that make electrons heavier are left out."], "structure": {"cell": {"a": 8.724, "c": 4.037}, "sites": [["Ag", "4f", 0.327, 0.327, 0], ["Au", "4g", 0.3476, 0.6524, 0], ["Au", "8i", 0.0035, 0.6713, 0], ["Zn", "2a", 0, 0, 0]], "relaxed_in": "r²SCAN", "starting_structure": "a calculated one from the Alexandria database"}, "values": {"plasma_frequency_eV": 7.22, "rms_fermi_velocity_1e5_m_per_s": 11.2, "resistivity_times_mean_free_path_1e-16_ohm_m2": 11.0, "lowest_plasma_frequency_eV": 6.93, "highest_plasma_frequency_eV": 7.76, "resistivity_times_mean_free_path_along_best_axis_1e-16_ohm_m2": 9.62, "resistivity_times_mean_free_path_along_worst_axis_1e-16_ohm_m2": 11.8}, "ground_state": {"method": "r²SCAN", "program": "dft", "energy_above_hull_meV_per_atom": 17, "magnetic_order": "none"}, "notes_on_the_results": {"notes": ["The plasma frequency is 6.93 eV in the ab plane and 7.76 along c, with a root mean square of 7.22. On their own k-mesh, these sums have 0.27 states per eV and atom at the Fermi level.", "The resistivity times λ is 11.8 × 10⁻¹⁶ Ω m² in the ab plane and 9.62 along c, with a harmonic mean of 11.0."]}, "run_times": {"this_property": ["r²SCAN single point with band energies, 38 runs (18 atoms, 160 k-points): from 19 s (bands at 40 k-points) to 1.8 min (bands at 462 k-points) on 16 vCPUs, summing to 36 min.", "BoltzTraP2, band interpolation and Boltzmann transport, 6 runs (18 atoms): from 11 s (12 bands, 40 irreducible k-points) to 80 s (12 bands, 3,036 irreducible k-points) on 4 vCPUs (Intel Xeon), summing to 2.9 min.", "BoltzTraP2, band interpolation and Boltzmann transport (18 atoms, 12 bands, 8,228 irreducible k-points): 6.4 min on 32 vCPUs (AMD EPYC).", "Together these used 13 vCPU-hours."]}}